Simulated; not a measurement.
{"formula": "BaGd2ZnO5", "space_group": "Pnma", "property": "relaxed structure and ground state", "method": {"name": "r²SCANh", "program": "dft", "in_general": "The crystal is relaxed with density functional theory in a plane-wave PAW code, using r²SCANh, a hybrid of r²SCAN with a tenth of exact exchange, with spin. DFT starts from a learned potential's guess (PET-MAD or PET-OMat) where that lies near the starting structure, and from the starting structure too where the guess goes far. A few collinear magnetic orders are tried wherever a moment survives, and the relaxation keeps the starting symmetry unless such an order lowers it. All this is at 0 K, for perfectly ordered crystals, without zero-point energy, spin–orbit coupling, a Hubbard U or long-range dispersion forces. Here r²SCAN relaxes each crystal first and searches its magnetic orders. r²SCANh then relaxes it again on a coarser k-mesh, and its energy is corrected to the usual mesh by the change that r²SCAN shows between the two. That leaves an error of about 2 meV per atom in an insulator, and up to 20 in a metal. Where both functionals give a crystal no moments and a gap of over 0.15 eV, and r²SCAN shows that the coarser mesh displaces its structure, that is corrected in the same way."}, "structure": {"cell": {"a": 12.455, "b": 5.759, "c": 7.145}, "sites": [["Ba", "4c", 0.0997, 0.25, 0.0765], ["Gd", "4c", 0.2076, 0.25, 0.619], ["Gd", "4c", 0.4254, 0.25, 0.8985], ["Zn", "4c", 0.3499, 0.25, 0.3089], ["O", "4c", 0.4005, 0.25, 0.5699], ["O", "8d", 0.0656, 0.5052, 0.6678], ["O", "8d", 0.225, 0.0037, 0.3549]], "relaxed_in": "r²SCANh", "starting_structure": "a measured one from the Crystallography Open Database", "before_relaxation": {"space_group": "Pnma", "cell": {"a": 12.497, "b": 5.776, "c": 7.16}, "sites": [["Ba", "4c", 0.0994, 0.25, 0.0758], ["Gd", "4c", 0.2075, 0.25, 0.6194], ["Gd", "4c", 0.4253, 0.25, 0.898], ["Zn", "4c", 0.351, 0.25, 0.3095], ["O", "4c", 0.3993, 0.25, 0.5745], ["O", "8d", 0.0684, 0.5058, 0.6685], ["O", "8d", 0.2219, 0.0032, 0.3558]]}}, "values": {"volume_Å3_per_atom": 14.24, "density_g_per_cm3": 7.74, "formation_energy_eV_per_atom": -3.095, "band_gap_eV": 4.36, "least_direct_gap_eV": 4.36, "magnetic_order": "antiferromagnetic", "net_spin_moment_μB_per_formula_unit": 0.0, "largest_atomic_spin_moment_μB": 6.89}, "measured": ["Measured at an unlisted temperature: a = 12.497 Å, b = 5.776 Å and c = 7.160 Å (Nakamura et al., Journal of the Ceramic Society of Japan 126, 292, 2018; COD 1549362). The relaxed volume is 0.8% smaller. In the measured cell, the relaxed fractional coordinates put every atom within 0.04 Å of its measured place."], "notes_on_the_results": {"notes": ["Relaxed BaGd₂ZnO₅: space group Pnma, 36 atoms in the primitive cell, 14.24 Å³ per atom, 7.74 g/cm³", "Neighbours: Ba has 11 O at 2.69 to 3.30 Å and 1 Zn at 3.22 Å. Gd1 and Gd2 have 7 O at 2.33 to 2.43 Å and 1 Zn at 2.84 to 3.08 Å. Zn has 5 O (1 at 1.97, 2 at 2.03 and 2 at 2.13 Å) and 2 Gd at 2.84 and 3.08 Å [ZnO₅ square pyramid]. O1 has 1 Zn at 1.97 Å, 2 Gd at 2.37 and 2.43 Å and 3 Ba (1 at 2.69 and 2 at 2.88 Å). O2 and O3 have 1 Zn at 2.03 to 2.13 Å, 3 Gd at 2.33 to 2.40 Å and 2 Ba at 2.90 to 3.30 Å. The shortest Gd–Gd distance is 3.37 Å, Ba–Gd 3.53 Å and Ba–Ba 3.96 Å.", "Formation energy: −3.095 eV per atom, from bcc Ba (space group Im-3m), ferromagnetic hcp Gd (space group P6_3/mmc), hcp Zn (space group P6_3/mmc) and O₂ molecules.", "Magnetism: undecided, since the lowest states are too close to rank with confidence. One has a net moment of 3.5 μB per formula unit, and the results here are for another, which is antiferromagnetic, with no net moment. That doubt is from r²SCAN's search. Spins are opposed in all of the Gd1–Gd2 pairs at 3.37 Å and in none at 3.52 Å. The spins form alternating (001) layers, 1.6 to 2.0 Å apart. The pairs that O bridges at over 140° are Gd–O–Gd at 4.71 Å (164°), all parallel. The moments within atomic spheres, whose radii are about 0.4 of each atom's shortest bond and so grow with it, are Gd1 ±6.88, Gd2 ±6.89 μB. r²SCAN searched the magnetic orders from 52 collinear starts, and its best with opposed spins was then relaxed in r²SCANh, as were parallel spins. In r²SCANh it lies 2.3 meV per Gd below them. In r²SCAN itself, the best order with opposed spins lies 3.1 meV per Gd below parallel spins.", "r²SCAN had relaxed the crystal to 14.28 Å³ per atom.", "Band gap (r²SCANh): 4.36 eV, direct, at Γ. On this structure r²SCAN's gap is 3.49 eV, and direct."]}, "run_times": {"this_calculation": ["The learned potential PET-OMat, first guess at the structure, which DFT may not use (36 atoms): 7 s on 4 vCPUs (AMD EPYC).", "r²SCAN single point, 14 runs (36 atoms, spin-polarised): from 32 s (8 k-points) to 74 s (16 k-points) on 4 vCPUs (AMD EPYC), summing to 11 min.", "r²SCAN single point, 47 runs (spin-polarised): from 8 s (36 atoms, 18 k-points, light settings) to 80 s (36 atoms, 80 k-points) on 16 vCPUs, summing to 17 min.", "r²SCAN relaxation (36 atoms, 16 k-points, spin-polarised, 5 steps): 37 s on 16 vCPUs (AMD EPYC).", "r²SCANh single point, 2 runs (36 atoms, 8 k-points, spin-polarised): 2.5 min each on 16 vCPUs (Intel Xeon).", "PBEsol+U single point, 2 runs (36 atoms, 6 k-points, spin-polarised): 12 to 21 s each on 4 vCPUs (AMD EPYC).", "r²SCANh single point, 2 runs (36 atoms, 8 k-points, spin-polarised): 4.2 to 4.5 min each on 16 vCPUs (AMD EPYC).", "r²SCANh relaxation, 2 runs (36 atoms, 8 k-points, spin-polarised, 4 steps): 2.0 to 2.1 min each on 16 vCPUs (AMD EPYC).", "r²SCAN single point with band energies, 4 runs (36 atoms, 80 k-points, spin-polarised): from 51 s (bands at 6 k-points) to 1.7 min (bands at 58 k-points) on 16 vCPUs, summing to 5.0 min.", "r²SCANh single point with band energies (36 atoms, 18 k-points, bands at 3 k-points, spin-polarised): 2.8 min on 32 vCPUs (AMD EPYC).", "Together these used 13 vCPU-hours."]}}